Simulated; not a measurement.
{"material": "amorphous SiO₂/largely crystalline HfO₂ with an oxide layer of 50% Sr and 50% Zr", "family": "dipole layers between amorphous silica and largely crystalline hafnia", "design": {"dopant": "Zr", "codopant": "Sr", "share": 50}, "added_cations_1e14_per_cm2": {"Sr": 3.63, "Zr": 3.63}, "method": "Learned potentials made this structure. NEP89 quenched the two films, and PET-MAD relaxed them, and then, with every mass set to 25 u, melted the middle of the stack at 5000 K, held it at 3200 K for 4.5 ps, cooled it to 1400 K in 9 ps and then to 100 K, and relaxed it. r²SCAN at 500 eV (PAW, Γ point, dipole correction) then relaxed it for up to 12 steps, towards 0.12 eV/Å. Atoms tagged 0 stayed where the potentials put them, and those tagged 2 moved as one body. The undoped stacks' and crystalline oxides' values were calculated beforehand in the DFT code, with the same PAW files. A threshold shift is the vacuum step of a blank, which is the same stack with a layer of HfO₂, less this stack's.", "check_against_measurements": "This method missed its check: for six elements, differences between mean shifts were 0.32 V off, where 0.25 was allowed and predicting no change gives 0.44. That supports a large change's direction, and not its size. The other quantities are unchecked. Measured with Sr alone, in other stacks: the most negative of five caps of unknown dose (Kirsch et al., Applied Physics Letters, 2008), whose shifts were 0.25 to 0.6 V in size (Sivasubramani et al., VLSI Symposium 2007). No measured shift was compared for Zr.", "limits": "There is no silicon channel, gate metal or fixed charge, and the layer was put at the interface by hand. The potentials have no explicit long-range electrostatics. PET-MAD's energies favour large dipoles more than r²SCAN's do, so it probably exaggerates differences between layers. The slab's free faces can set its gap. The melt's height is fixed by an assumed volume for each oxide, which the added thickness mostly repeats.", "note": "This is one small glass. Its step scatters from glass to glass by 0.6 to 1.2 V, depending on the layer, so only the mean of many is a prediction. A state's shares are as the DFT code divides it among the atoms, and another division would give other shares.", "zero_of_the_shifts": "The blank only adds HfO₂ to HfO₂, which should shift nothing, yet its vacuum step lies 0.26 ± 0.05 V from that of the stack with no layer, for an unknown cause. So the zero of these shifts is unsure by about that much, and those from the blank were mostly more negative than the measured ones.", "threshold_shift_of_all_cells_V": {"mean": -0.602, "standard_error": 0.078, "cells": 128, "mean_from_the_stack_with_no_layer": -0.338}, "r2SCAN": {"vacuum_step_hafnia_less_silica_eV": -0.496, "slab_gap_eV": 4.017, "highest_filled_state_shares": {"Si": 0.0, "O": 0.94, "Hf": 0.03, "Sr": 0.01, "Zr": 0.01}, "lowest_empty_state_shares": {"Si": 0.26, "O": 0.59, "Hf": 0.03, "Sr": 0.01, "Zr": 0.11}, "threshold_shift_V": -1.526, "largest_force_left_eV_per_angstrom": 0.09, "dopants": {"Sr": {"effective_coordination_number": 4.87, "oxygen_bond_angstrom": 2.493, "share_of_its_oxygens_on_Si": 0.76, "share_of_its_oxygens_on_Hf": 0.29}, "Zr": {"effective_coordination_number": 5.84, "oxygen_bond_angstrom": 2.112, "share_of_its_oxygens_on_Si": 0.4, "share_of_its_oxygens_on_Hf": 0.75}}, "Si_O_Si_bridges": 40, "oxygens_on_one_Si": 16, "O_O_bonds": 0}, "structure_from_the_learned_potentials": {"cell_angstrom": [10.5, 10.5, 29.0], "elements": "Si O Si O Si O Si Si O O O Si O Si O O O Si O O O O Si O Si O O O O Si O O O O O O Si Si Si Si Si O O O O O Si O O O O O O O O O Si O O O Si Si O O O Si O Si O O Si Si O O Hf Hf O O Hf O Hf O O O O Hf Hf O Hf O Hf O O Hf O O O O O Hf O Hf O O O O Hf O O O O Hf O O Hf O O Hf Hf O O Hf O Hf Hf O Hf O O O Hf O O O Hf O O O O O O Hf Hf O O Sr O O O O Zr O O O Zr Sr O O O O Zr Sr Sr Zr", "tags": "01010000111111011111110110011001001011101000011110000010000101001101001012122112212112211222111221112121111122121111221112221212122122122212122211111111111111111111", "positions_angstrom": [[3.743, 9.258, 7.197], [2.996, 2.705, 10.622], [0.996, 9.025, 6.356], [4.237, 0.423, 10.043], [5.669, 6.847, 7.363], [3.729, 0.395, 7.411], [1.188, 6.043, 6.036], [9.689, 3.949, 5.805], [6.445, 9.186, 12.739], [2.937, 4.536, 15.84], [0.005, 2.414, 11.484], [8.647, 0.217, 8.753], [0.13, 8.1, 10.491], [0.053, 3.967, 11.306], [6.398, 7.084, 8.788], [5.182, 2.65, 13.907], [4.114, 4.384, 12.241], [5.443, 3.449, 12.527], [0.197, 4.521, 9.791], [8.188, 9.056, 8.466], [1.472, 4.524, 11.982], [3.916, 8.676, 11.215], [3.985, 4.706, 6.158], [6.722, 4.446, 12.516], [2.007, 5.836, 16.186], [5.349, 4.508, 5.232], [6.988, 3.467, 7.066], [9.66, 10.342, 9.973], [2.659, 7.182, 15.593], [10.188, 5.199, 8.471], [9.614, 4.097, 7.432], [0.506, 5.631, 15.599], [8.946, 6.193, 8.755], [3.477, 3.138, 6.396], [8.597, 2.906, 13.714], [4.702, 2.614, 8.478], [2.707, 3.511, 12.035], [7.788, 9.421, 13.536], [4.367, 2.063, 10.016], [4.295, 1.884, 7.093], [8.28, 4.345, 13.152], [2.595, 9.152, 6.048], [4.532, 5.652, 7.408], [8.241, 4.316, 5.1], [0.747, 9.041, 7.966], [2.573, 2.476, 13.315], [9.488, 8.033, 11.658], [8.121, 7.582, 10.784], [10.015, 7.179, 12.92], [8.18, 1.117, 6.061], [0.695, 7.567, 5.689], [9.844, 1.242, 8.071], [0.072, 10.287, 5.868], [0.232, 5.026, 5.219], [1.804, 10.073, 10.176], [2.716, 5.594, 5.633], [6.854, 4.629, 5.914], [5.634, 1.477, 6.281], [7.288, 1.22, 8.472], [5.478, 2.387, 11.218], [9.772, 1.103, 6.419], [4.076, 7.852, 15.087], [5.046, 8.304, 6.861], [3.22, 8.6, 8.59], [8.33, 5.388, 14.424], [7.993, 7.497, 9.126], [6.85, 6.189, 6.424], [0.471, 9.409, 9.559], [0.929, 5.877, 7.647], [10.278, 2.436, 5.621], [3.326, 9.497, 10.005], [7.044, 1.832, 6.976], [4.52, 10.13, 18.311], [3.083, 2.995, 21.888], [5.673, 1.482, 18.146], [1.834, 6.487, 23.474], [5.938, 4.742, 23.898], [4.341, 6.418, 18.339], [2.981, 10.044, 19.748], [0.688, 4.738, 23.9], [1.835, 2.989, 23.474], [1.73, 1.162, 19.584], [8.333, 2.989, 21.888], [9.884, 1.035, 16.115], [9.371, 1.25, 20.307], [9.746, 8.237, 22.37], [7.085, 2.99, 23.474], [6.808, 6.39, 18.205], [2.875, 2.93, 19.725], [0.69, 8.238, 23.894], [4.497, 8.241, 22.37], [5.612, 9.991, 22.084], [4.231, 4.741, 20.284], [5.596, 4.779, 18.771], [1.727, 4.761, 20.02], [0.69, 1.24, 23.897], [8.332, 6.492, 21.887], [9.762, 10.14, 18.286], [8.007, 0.265, 14.39], [5.648, 8.112, 18.472], [3.131, 4.743, 23.846], [8.134, 6.509, 19.789], [0.36, 6.486, 22.084], [9.575, 3.001, 18.168], [4.255, 8.249, 20.161], [1.767, 8.195, 19.655], [8.226, 9.973, 19.753], [9.523, 8.266, 20.135], [0.362, 2.99, 22.084], [3.081, 9.989, 21.886], [4.77, 8.43, 16.485], [9.747, 4.738, 22.371], [9.663, 6.414, 18.367], [4.334, 3.111, 18.296], [0.676, 1.308, 17.653], [9.063, 9.424, 12.441], [8.382, 1.243, 23.846], [1.833, 9.988, 23.471], [2.915, 6.482, 19.74], [1.582, 3.136, 18.03], [4.886, 6.974, 14.102], [9.747, 1.24, 22.37], [5.939, 1.24, 23.899], [7.083, 6.49, 23.473], [8.218, 2.891, 19.762], [3.132, 8.24, 23.844], [9.594, 6.886, 14.827], [3.131, 1.241, 23.839], [6.843, 3.259, 18.118], [8.379, 4.741, 23.842], [4.497, 4.741, 22.371], [9.514, 4.645, 20.231], [8.382, 8.24, 23.846], [8.331, 9.991, 21.889], [0.284, 4.656, 18.629], [5.611, 2.99, 22.086], [3.082, 6.49, 21.887], [5.94, 8.242, 23.897], [7.014, 4.74, 20.17], [0.358, 9.989, 22.084], [4.186, 1.279, 20.232], [4.499, 1.24, 22.368], [7.085, 9.99, 23.475], [5.611, 6.492, 22.083], [6.944, 1.122, 19.684], [10.223, 1.197, 13.407], [9.269, 4.775, 11.939], [3.532, 9.376, 14.582], [4.591, 1.361, 16.227], [7.392, 9.153, 17.916], [3.41, 2.731, 15.196], [6.951, 8.207, 20.11], [10.06, 8.306, 16.338], [1.872, 9.898, 17.73], [8.484, 9.999, 16.34], [8.153, 2.909, 16.027], [2.071, 1.359, 15.965], [8.075, 8.333, 14.75], [1.712, 6.122, 17.809], [7.136, 0.938, 16.894], [0.191, 8.255, 18.314], [5.562, 7.014, 11.926], [4.618, 0.089, 12.716], [3.446, 10.221, 16.446]]}, "structure_after_r2SCAN": {"cell_angstrom": [10.5, 10.5, 29.0], "elements": "Si O Si O Si O Si Si O O O Si O Si O O O Si O O O O Si O Si O O O O Si O O O O O O Si Si Si Si Si O O O O O Si O O O O O O O O O Si O O O Si Si O O O Si O Si O O Si Si O O Hf Hf O O Hf O Hf O O O O Hf Hf O Hf O Hf O O Hf O O O O O Hf O Hf O O O O Hf O O O O Hf O O Hf O O Hf Hf O O Hf O Hf Hf O Hf O O O Hf O O O Hf O O O O O O Hf Hf O O Sr O O O O Zr O O O Zr Sr O O O O Zr Sr Sr Zr", "tags": "01010000111111011111110110011001001011101000011110000010000101001101001012122112212112211222111221112121111122121111221112221212122122122212122211111111111111111111", "positions_angstrom": [[3.743, 9.258, 7.197], [2.892, 2.655, 10.522], [0.996, 9.025, 6.356], [4.214, 0.393, 10.002], [5.669, 6.847, 7.363], [3.729, 0.395, 7.411], [1.188, 6.043, 6.036], [9.689, 3.949, 5.805], [6.396, 8.933, 12.314], [2.829, 4.361, 15.577], [-0.061, 2.296, 11.225], [8.64, 0.212, 8.742], [0.165, 8.042, 10.406], [-0.008, 3.854, 11.196], [6.398, 7.084, 8.788], [5.179, 2.751, 13.938], [3.968, 4.309, 12.151], [5.316, 3.449, 12.49], [0.282, 4.541, 9.758], [8.182, 9.052, 8.427], [1.332, 4.334, 12.046], [3.818, 8.661, 11.209], [3.985, 4.706, 6.158], [6.577, 4.444, 12.259], [1.821, 5.593, 15.823], [5.349, 4.508, 5.232], [6.988, 3.467, 7.066], [9.635, 10.307, 9.962], [2.379, 6.918, 15.103], [10.188, 5.199, 8.471], [9.614, 4.097, 7.432], [0.308, 5.234, 15.344], [8.946, 6.193, 8.755], [3.477, 3.138, 6.396], [8.309, 2.638, 13.242], [4.702, 2.614, 8.478], [2.612, 3.373, 11.991], [7.655, 9.163, 13.224], [4.295, 2.027, 9.999], [4.295, 1.884, 7.093], [8.104, 4.157, 12.864], [2.595, 9.152, 6.048], [4.532, 5.652, 7.408], [8.241, 4.316, 5.1], [0.747, 9.041, 7.966], [2.604, 2.278, 13.213], [9.526, 7.868, 11.554], [8.141, 7.493, 10.72], [10.023, 6.933, 12.752], [8.18, 1.117, 6.061], [0.695, 7.567, 5.689], [9.844, 1.242, 8.071], [0.072, 10.287, 5.868], [0.232, 5.026, 5.219], [1.765, 10.098, 10.156], [2.716, 5.594, 5.633], [6.854, 4.629, 5.914], [5.634, 1.477, 6.281], [7.288, 1.22, 8.472], [5.357, 2.314, 11.241], [9.772, 1.103, 6.419], [3.85, 7.526, 14.647], [5.046, 8.304, 6.861], [3.22, 8.6, 8.59], [8.194, 5.056, 14.232], [7.998, 7.495, 9.092], [6.85, 6.189, 6.424], [0.46, 9.397, 9.544], [0.929, 5.877, 7.647], [10.278, 2.436, 5.621], [3.282, 9.5, 10.008], [7.044, 1.832, 6.976], [4.299, 9.759, 17.858], [2.898, 2.637, 21.388], [5.449, 1.089, 17.74], [1.649, 6.129, 22.975], [5.753, 4.384, 23.399], [4.135, 6.06, 17.877], [2.761, 9.679, 19.278], [0.503, 4.38, 23.401], [1.65, 2.632, 22.975], [1.551, 0.837, 19.113], [8.148, 2.631, 21.389], [9.725, 0.701, 15.644], [9.192, 0.91, 19.796], [9.561, 7.879, 21.871], [6.9, 2.632, 22.975], [6.603, 6.031, 17.708], [2.678, 2.611, 19.21], [0.505, 7.88, 23.395], [4.312, 7.884, 21.87], [5.427, 9.633, 21.585], [4.038, 4.32, 19.756], [5.408, 4.431, 18.262], [1.521, 4.434, 19.517], [0.505, 0.882, 23.398], [8.147, 6.135, 21.388], [9.552, 9.808, 17.837], [7.65, 0.022, 14.075], [5.434, 7.744, 17.999], [2.946, 4.385, 23.347], [7.924, 6.169, 19.295], [0.175, 6.128, 21.585], [9.367, 2.657, 17.67], [4.064, 7.899, 19.675], [1.565, 7.865, 19.318], [8.008, 9.622, 19.28], [9.322, 7.917, 19.664], [0.178, 2.632, 21.585], [2.896, 9.631, 21.387], [4.528, 8.057, 16.064], [9.562, 4.38, 21.872], [9.443, 6.09, 17.874], [4.07, 2.739, 17.61], [0.426, 1.0, 17.251], [9.078, 9.239, 12.338], [8.197, 0.885, 23.346], [1.648, 9.63, 22.972], [2.715, 6.148, 19.278], [1.368, 2.832, 17.561], [4.724, 6.648, 13.724], [9.562, 0.882, 21.871], [5.754, 0.882, 23.4], [6.898, 6.133, 22.974], [8.019, 2.53, 19.277], [2.947, 7.882, 23.345], [9.447, 6.572, 14.593], [2.946, 0.884, 23.34], [6.603, 2.873, 17.675], [8.194, 4.383, 23.343], [4.312, 4.383, 21.872], [9.317, 4.288, 19.722], [8.197, 7.882, 23.347], [8.146, 9.633, 21.39], [0.063, 4.345, 18.126], [5.426, 2.632, 21.586], [2.897, 6.132, 21.388], [5.755, 7.885, 23.398], [6.807, 4.4, 19.671], [0.173, 9.631, 21.585], [4.021, 0.981, 19.69], [4.314, 0.882, 21.869], [6.9, 9.632, 22.976], [5.426, 6.134, 21.584], [6.738, 0.761, 19.264], [10.043, 0.984, 13.061], [9.148, 4.629, 11.724], [3.354, 9.062, 14.161], [4.498, 0.864, 15.732], [7.209, 8.744, 17.457], [3.334, 2.493, 15.166], [6.739, 7.842, 19.648], [9.939, 8.007, 15.949], [1.642, 9.482, 17.34], [8.313, 9.664, 15.962], [7.838, 2.523, 15.551], [1.948, 1.053, 15.721], [7.924, 8.053, 14.408], [1.508, 5.961, 17.425], [6.999, 0.564, 16.588], [0.04, 7.927, 17.921], [5.376, 6.854, 11.564], [4.752, 0.03, 12.731], [3.204, 9.843, 16.022]]}, "run_times": ["melt and quench of 2 cells with the learned potential PET-MAD, 64 runs (164 atoms): 3,184 to 4,962 s each on 4 vCPUs (AMD EPYC, Intel Xeon).", "r²SCAN relaxation, 128 runs (164 atoms): 120 to 1,260 s each on 16 vCPUs (AMD EPYC, Intel Xeon).", "HSE06 single point, 4 runs (164 atoms): 461 to 1,024 s each on 16 vCPUs (AMD EPYC, Intel Xeon)."]}